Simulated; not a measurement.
{"formula": "ScTaCo2Bi2", "space_group": "Pmn2_1", "property": "refractive index and optical absorption", "method": {"name": "r²SCAN by independent particles, moved to HSE06's gap, without excitons, local fields, phonons or spin–orbit coupling", "program": "dft", "known_error": "In our tests on 54 crystals with direct gaps over 1.2 eV, it missed the refractive index measured below the gap by 3% on average, while Abbe numbers were about a quarter too high, and absorption near the edge was often only half the measured."}, "notes": ["If p, d or f levels of Bi form a band edge, spin–orbit coupling mixes them, which can brighten a weak or forbidden transition, though not one that parity forbids.", "The onsets share the error of HSE06's gap. In our tests on eight compounds of Cr, Fe, Co or Ni without moments, HSE06's gap was always wider than the measured one, by 0.5 to 2.3 eV, about as much as it lay above plain r²SCAN's.", "The remaining notes are on the crystal's structure and ground state.", "r²SCAN puts the magnetic metals Cr, Fe and Co too low in energy beside many of their compounds, so one that has been made can seem unstable, most of all where that element is among its competing phases."], "caution": "The crystal's structure or ground state is in some doubt; see the notes after the results.", "structure": {"cell": {"a": 4.31, "b": 8.635, "c": 6.106}, "sites": [["Sc", "2a", 0, 0.1238, 0], ["Ta", "2a", 0, 0.6238, 0.0264], ["Co", "2a", 0, 0.3881, 0.2828], ["Co", "2a", 0, 0.8576, 0.2454], ["Bi", "2a", 0, 0.1224, 0.5001], ["Bi", "2a", 0, 0.6295, 0.5294]], "relaxed_in": "r²SCAN", "starting_structure": "a calculated one from the Open Quantum Materials Database"}, "values": {"refractive_index_at_long_wavelengths": 4.29, "electronic_permittivity": 18.4, "refractive_index_at_589_nm": 5.91, "refractive_index_at_589_nm_by_polarisation": {"along a": 5.87, "along b": 6.12, "along c": 5.73}, "birefringence_at_long_wavelengths": 0.037, "birefringence_at_589_nm": 0.393, "abbe_number": null, "onset_of_direct_absorption_at_1_per_μm_eV": 1.6, "onset_above_band_gap_eV": 0.54, "onset_of_direct_absorption_at_10_per_μm_eV": 1.81, "direct_absorption_at_589_nm_per_μm": 29, "efficiency_of_an_ideal_solar_cell_0.5_μm_thick_by_direct_absorption_percent": 19.2}, "ground_state": {"method": "r²SCAN", "program": "dft", "energy_above_hull_meV_per_atom": 130, "magnetic_order": "none"}, "notes_on_the_results": {"notes": ["Every transition is moved up by 0.17 eV, which makes the least direct gap 1.08 eV, as in HSE06. The band gap in HSE06 is 1.06 eV, and without phonons nothing is absorbed between the two.", "The transition across r²SCAN's least direct gap, at Γ, is forbidden or nearly so: its Kane energy 2|p|²/m is under 0.01 eV. The first transition at that point whose mean Kane energy is 1 eV or more lies 1.19 eV higher.", "Direct absorption that is under 1 per μm, but can still matter in a thick piece, begins at the least direct gap of 1.08 eV.", "The polarisations' onsets lie close together: their spread, from where one reaches 1 per μm to where all do, is 0.06 eV.", "Up to 8 eV, the mean ε₂, smoothed by 0.1 eV, has a peak of 29 at 2.4 eV.", "Light of 589 nm lies above the direct gap, so the index there is the real part of a complex one, which we haven't tested and which can change fast with the wavelength. The mean index doesn't rise from 656 nm to 486, where it is 5.91 and 5.03, so it has no Abbe number.", "Sunlight (AM1.5G) offers 45.2 mA/cm² above the band gap of 1.06 eV, of which a film 500 nm thick on a mirror, with no reflection at its front, absorbs 27.6. With only the radiative loss of a perfect absorber with that gap, a film's efficiency would be 19.2%.", "Spin–orbit coupling, which is left out, narrows the band gap by 0.05 eV, but hardly changes the least direct one.", "The remaining notes are on the crystal's structure and ground state.", "Spin–orbit coupling narrows the gap in r²SCAN little, if at all. In our tests on such compounds of Pb, Bi or Po, that gap was typically 20 to 30% narrower than HSE06's, which may itself be too wide."]}, "run_times": {"this_property": ["HSE06 single point with band energies (12 atoms, 108 k-points, bands at 8 k-points): 57 s on 16 vCPUs (AMD EPYC).", "r²SCAN single point with independent-particle optics (12 atoms, 140 k-points, 70-point k-mesh for the optics, 173 bands, k·p interpolation between the k-points): 3.3 min on 4 vCPUs (AMD EPYC).", "r²SCAN single point with independent-particle optics (12 atoms, 140 k-points, 1 k-point for the optics, 58 empty bands): 56 s on 4 vCPUs (AMD EPYC).", "Together these used 32 vCPU-minutes."]}}